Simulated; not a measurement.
{"formula": "RbCrSe2", "space_group": "R3m", "property": "lattice thermal conductivity", "of": {"temperature_K": 300}, "method": {"name": "the phonons' Boltzmann equation with three-phonon, four-phonon and isotope scattering but none by spins, and wave-like tunnelling between branches, on forces from r²SCAN", "program": "The DFT code, phono3py 4.13 and FourPhonon 1.3, with our own scripts for the force constants", "known_error": "In our test of r²SCAN near 300 K on 44 crystals that are bonded in three dimensions, it lay typically 13% above single crystals' measured values and 50% above polycrystals', and one in ten was off by a factor of 2. None of those was a metal or a magnet, or held hydrogen."}, "notes": ["The crystal is taken as perfectly ordered, and any mixing of its elements on one kind of site, as in a solid solution, would usually lower the conductivity, and greatly if their masses differ widely.", "The conductivity is a mean over directions, for the perfect lattice as it is at 0 K, whether or not that survives to this temperature.", "The force constants were fitted to the forces in 150 randomly displaced supercells, with Born charges found by perturbation theory with PBEsol+U, on the crystal as relaxed in that, with a U of 2.8 eV on Cr.", "The forces are those of the ferromagnetic state that was calculated, at 0 K. Heat that the spins carry is left out, and so is their scattering of phonons. That scattering would lower the lattice's part, above all where the spins are disordered. In our test at 300 K, MnF₂, MnO and MnTe, and NiO and Fe₂O₃ with a U, came out at 0.7 to 1.4 times their measured conductivities, but Cr₂O₃ at 3.4 times.", "The strongest bonds set the cubic forces' share, which says little of a loosely held atom.", "The carriers' medians are weighted by the heat that each mode carries, and that of the free path needn't be the product of the other two. These medians follow whichever modes still carry the heat, so more scattering can raise them.", "The carriers' speed along a direction is only its part that way, and the figures that name no direction are of the mean.", "Branches are counted from the lowest at each wavevector.", "The phonons' mesh has 3,969 wavevectors, and a listed mode's share of the heat is that of all its equivalent wavevectors together. The modes nearest Γ also stand for the longer waves that the mesh misses, so their shares, and those of the lowest frequencies, depend on the mesh.", "Tunnelling between branches is in the conductivity, and is left out of the shares of the heat and of the medians.", "The grains' walls are taken to scatter every phonon. The values by axis within one grain include tunnelling.", "An element's sites are numbered in the order in which the structure lists them.", "The heat capacity and the diffusivity too are the vibrations' alone.", "Wavevectors q are in the reciprocal axes of the conventional cell.", "The remaining notes are on the crystal's structure and ground state.", "r²SCAN can choose the wrong magnetic order, or give one to a crystal that really has none."], "caution": "The crystal's structure or ground state is in some doubt; see the notes after the results.", "values": {"conductivity_W_per_m_K": 4.4, "conductivity_by_axis_W_per_m_K": {"a": 5.4, "b": 5.4, "c": 2.5}, "isotopically_pure_conductivity_W_per_m_K": 4.5, "conductivity_in_100_nm_grains_W_per_m_K": 3.2, "conductivity_by_axis_within_one_100_nm_grain_W_per_m_K": {"a": 4.0, "b": 4.0, "c": 1.6}, "frequency_below_which_heat_is_carried_in_100_nm_grains_cm-1": {"50%": 77, "90%": 136}, "percent_of_heat_by_the_lowest_three_branches_in_100_nm_grains": 53, "lattice_thermal_diffusivity_mm2_per_s": 2.8, "isochoric_heat_capacity_MJ_per_m3_K": 1.59, "heat_carriers": {"median_free_path_nm": 17, "median_speed_km_per_s": 2.0, "median_lifetime_ps": 8.3, "percent_of_heat_capacity_that_carries_half_the_heat": 3.4}, "heat_carriers_along_the_best_direction": {"median_speed_km_per_s": 1.6, "median_lifetime_ps": 7.7, "percent_of_heat_capacity_that_carries_half_the_heat": 2.7}, "heat_carriers_along_the_worst_direction": {"median_speed_km_per_s": 1.6, "median_lifetime_ps": 12, "percent_of_heat_capacity_that_carries_half_the_heat": 0.63}, "frequency_below_which_heat_is_carried_cm-1": {"50%": 61, "90%": 130}, "percent_of_heat_by_frequency_cm-1": {"0 to 20": 11, "20 to 40": 21, "40 to 60": 17, "60 to 80": 13, "80 to 100": 9, "100 to 120": 13, "120 to 140": 10, "140 to 160": 1, "160 to 180": 1, "over 180": 5}, "percent_of_heat_by_branch": {"1": 15, "2": 25, "3": 24, "4": 10, "5": 12, "6": 8, "7 to 12": 6}, "modes_that_carry_the_most_heat": [{"branch": 3, "at": "q = (1/21, 0, 0)", "equivalent_wavevectors": 6, "frequency_cm-1": 20, "speed_km_per_s": 4.2, "lifetime_ps": 130, "percent_of_heat": 6.1}, {"branch": 2, "at": "q = (1/21, 0, 0)", "equivalent_wavevectors": 6, "frequency_cm-1": 12, "speed_km_per_s": 2.4, "lifetime_ps": 230, "percent_of_heat": 3.6}, {"branch": 2, "at": "q = (1/21, 0, 1/3)", "equivalent_wavevectors": 6, "frequency_cm-1": 17, "speed_km_per_s": 2.5, "lifetime_ps": 160, "percent_of_heat": 2.5}, {"branch": 2, "at": "q = (0, 1/21, 1/3)", "equivalent_wavevectors": 6, "frequency_cm-1": 17, "speed_km_per_s": 2.5, "lifetime_ps": 150, "percent_of_heat": 2.3}, {"branch": 3, "at": "q = (0, 0, 1/3)", "equivalent_wavevectors": 2, "frequency_cm-1": 21, "speed_km_per_s": 4.3, "lifetime_ps": 77, "percent_of_heat": 1.4}, {"branch": 3, "at": "q = (2/21, 1/21, 0)", "equivalent_wavevectors": 12, "frequency_cm-1": 50, "speed_km_per_s": 3.4, "lifetime_ps": 27, "percent_of_heat": 1.1}, {"branch": 3, "at": "q = (1/21, 1/21, 0)", "equivalent_wavevectors": 6, "frequency_cm-1": 34, "speed_km_per_s": 3.9, "lifetime_ps": 35, "percent_of_heat": 1.1}, {"branch": 3, "at": "q = (1/21, 0, 1/3)", "equivalent_wavevectors": 6, "frequency_cm-1": 28, "speed_km_per_s": 4.0, "lifetime_ps": 22, "percent_of_heat": 0.9}], "heat_capacity_weighted_anharmonic_linewidth_percent_of_frequency": 1.3, "cubic_forces_at_classical_thermal_displacements_percent_of_harmonic": 17, "four_phonon_percent_of_heat_carrying_phonons_scattering": 9, "tunnelling_percent_of_conductivity": 1}, "structure": {"cell": {"a": 3.85, "c": 23.262}, "sites": [["Rb", "3a", 0, 0, 0], ["Cr", "3a", 0, 0, 0.1682], ["Se", "3a", 0, 0, 0.5586], ["Se", "3a", 0, 0, 0.7773]], "relaxed_in": "r²SCAN", "starting_structure": "a calculated one from the Materials Project"}, "ground_state": {"method": "r²SCAN", "program": "dft", "energy_above_hull_meV_per_atom": 0, "magnetic_order": "ferromagnetic", "kind_of_order_is_decided_in_this_method": false}, "notes_on_the_results": {"notes": ["The conductivity would be 11% higher without four-phonon scattering, and 6% lower in the relaxation-time approximation.", "Our own correction for the longest sound waves, which phono3py's mesh samples poorly, gives 8% of the conductivity.", "By the fitted force constants, the lowest optical mode at Γ is 75 cm⁻¹, moving the atoms mostly perpendicular to c, with 71% of its kinetic energy on Rb and 19% on Se (11% on Se2); and the lowest mode of the waves that double the cell, at q = (0, 0, 3/2), is 39 cm⁻¹, moving the atoms mostly perpendicular to c, with 72% of its kinetic energy on Se (36% on Se2 and 36% on Se1) and 27% on Cr. Under 40 cm⁻¹ the fit can be off by tens of cm⁻¹, and can hide a weak instability. A mode can be low because its atoms are heavy, so these shares needn't show which atom is held most loosely.", "A separate calculation of its harmonic spectrum, by frozen waves, found no imaginary mode at its own wavevectors.", "The remaining notes are on the crystal's structure and ground state.", "The magnetic order is undecided, since the lowest states are too close to rank with confidence.", "The gap depends on the order: in r²SCAN and on the same k-points, another state, with opposed spins and no net moment, has a gap that is 0.14 eV wider.", "Without a U, the gap in r²SCAN of a compound with moments on an open d shell can be several times too narrow."]}, "run_times": {"this_property": ["Drawing of randomly displaced supercells: 1 s on 4 vCPUs (AMD EPYC).", "r²SCAN single point, 104 runs (spin-polarised): from 7 s (24 atoms, 12 k-points) to 84 s (32 atoms, 3×3×3 k-mesh) on 16 vCPUs, summing to 38 min.", "r²SCAN single point, 50 runs (spin-polarised): from 30 s (16 atoms, 18 k-points) to 59 s (20 atoms, 12 k-points) on 4 vCPUs (Intel Xeon), summing to 34 min.", "PBEsol+U single point, 2 runs (4 atoms, spin-polarised): 7 s (100 k-points) and 11 s (400 k-points) on 4 vCPUs (Intel Xeon).", "PBEsol+U relaxation (4 atoms, 242 k-points, spin-polarised, 5 steps): 18 s on 4 vCPUs (Intel Xeon).", "PBEsol+U single point with band energies, 3 runs (4 atoms, 400 k-points, spin-polarised): from 10 s (bands at 38 k-points) to 21 s (bands at 151 k-points) on 4 vCPUs (Intel Xeon), summing to 46 s.", "PBEsol+U DFPT permittivity and Born charges with their ground state (4 atoms, 256 k-points, further k-points of its own for the field's response, spin-polarised): 85 s on 4 vCPUs (Intel Xeon).", "phono3py and FourPhonon, phonon Boltzmann transport with three-phonon scattering and randomly sampled four-phonon processes, after a fit of force constants to given forces (4 atoms, 3,969 three-phonon q-points): 5.1 min on 16 vCPUs (AMD EPYC).", "Together these used 14 vCPU-hours."]}}